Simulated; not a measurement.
{"formula": "Ra3V2S8", "space_group": "R-3m", "property": "electric field gradients and quadrupole couplings", "method": {"name": "r²SCAN+rVV10", "program": "dft", "known_error": "In our tests on 74 crystals, 83 quadrupole couplings of various elements lay typically 10% from the measured ones, and within 25% four times in five, though small ones can be far off."}, "notes": ["The gradients are for atoms at rest. Vzz is the tensor's principal value of largest size. A coupling is the size of eQVzz/h, for the isotope's tabulated quadrupole moment Q (Stone, IAEA, INDC(NDS)-0833, 2021). A site's number counts its element's sites in the structure's order.", "We haven't compared a gradient at Ra1 and Ra2 with measurement, so the known error doesn't cover it.", "The values leave out spin–orbit coupling.", "The remaining notes are on the crystal's structure and ground state.", "Nearly all the compounds of Ra from which the hull is built are copies of like elements' compounds, so a missing competing phase is likelier than usual.", "The gap in r²SCAN+rVV10 is typically 20 to 30% too narrow, by our tests."], "structure": {"cell": {"a": 6.753, "c": 26.734}, "sites": [["Ra", "3a", 0, 0, 0], ["Ra", "6c", 0, 0, 0.2101], ["V", "6c", 0, 0, 0.4083], ["S", "6c", 0, 0, 0.3286], ["S", "18h", 0.163, 0.837, 0.1039]], "relaxed_in": "r²SCAN+rVV10", "starting_structure": "a guess, made by putting other elements into another crystal's structure, with its cell estimated from like compounds, by learned potentials and a fit to DFT's volumes"}, "values": {"sites": {"Ra1": {"Vzz_1e21_V_per_m2": -24.8, "asymmetry": 0.0}, "Ra2": {"Vzz_1e21_V_per_m2": -0.72, "asymmetry": 0.0}, "V": {"Vzz_1e21_V_per_m2": -1.63, "asymmetry": 0.0, "Vzz_axis": "along c (towards a neighbouring S)", "isotope": "51V", "quadrupole_coupling_size_MHz": 2.05, "highest_NQR_line_MHz": 0.438}, "S1": {"Vzz_1e21_V_per_m2": 0.25, "asymmetry": 0.0, "isotope": "33S", "quadrupole_coupling_size_MHz": 0.412, "highest_NQR_line_MHz": 0.206}, "S2": {"Vzz_1e21_V_per_m2": -1.83, "asymmetry": 0.11, "isotope": "33S", "quadrupole_coupling_size_MHz": 3.07, "highest_NQR_line_MHz": 1.54}}}, "ground_state": {"method": "r²SCAN+rVV10", "program": "dft", "energy_above_hull_meV_per_atom": 0, "magnetic_order": "none"}, "notes_on_the_results": {"notes": ["By Löwdin's projections, V's d orbitals hold 3.70 electrons, and dxy + dx²−y² − (dxz + dyz)/2 − dz² is −0.05, with z along the axis of Vzz. These counts move charge from anions to cations, so they compare only between sites with like neighbours, and to about 0.03 electron. A positive imbalance makes Vzz more positive, but uneven p orbitals, which aren't counted, often outweigh it."]}, "run_times": {"this_property": ["r²SCAN+rVV10 single point with electric field gradients (13 atoms, 196 k-points): 17 s on 16 vCPUs (Intel Xeon).", "r²SCAN+rVV10 single point (13 atoms, 196 k-points): 24 s on 16 vCPUs (Intel Xeon).", "Together these used 11 vCPU-minutes."]}}